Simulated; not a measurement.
{"material": "amorphous SiO₂/largely crystalline HfO₂ with an oxide layer of 75% Be and 25% Ca", "family": "dipole layers between amorphous silica and largely crystalline hafnia", "design": {"dopant": "Be", "codopant": "Ca", "share": 25}, "added_cations_1e14_per_cm2": {"Be": 5.44, "Ca": 1.81}, "method": "Learned potentials made this structure. NEP89 quenched the two films, and PET-MAD relaxed them, and then, with every mass set to 25 u, melted the middle of the stack at 5000 K, held it at 3200 K for 4.5 ps, cooled it to 1400 K in 9 ps and then to 100 K, and relaxed it. r²SCAN at 500 eV (PAW, Γ point, dipole correction) then relaxed it for up to 12 steps, towards 0.12 eV/Å. Atoms tagged 0 stayed where the potentials put them, and those tagged 2 moved as one body. The undoped stacks' and crystalline oxides' values were calculated beforehand in the DFT code, with the same PAW files. A threshold shift is the vacuum step of a blank, which is the same stack with a layer of HfO₂, less this stack's.", "check_against_measurements": "This method missed its check: for six elements, differences between mean shifts were 0.32 V off, where 0.25 was allowed and predicting no change gives 0.44. That supports a large change's direction, and not its size. The other quantities are unchecked. No measured shift was compared for Be. No measured shift was compared for Ca.", "limits": "There is no silicon channel, gate metal or fixed charge, and the layer was put at the interface by hand. The potentials have no explicit long-range electrostatics. PET-MAD's energies favour large dipoles more than r²SCAN's do, so it probably exaggerates differences between layers. The slab's free faces can set its gap. The melt's height is fixed by an assumed volume for each oxide, which the added thickness mostly repeats.", "note": "This is one small glass. Its step scatters from glass to glass by 0.6 to 1.2 V, depending on the layer, so only the mean of many is a prediction. A state's shares are as the DFT code divides it among the atoms, and another division would give other shares.", "zero_of_the_shifts": "The blank only adds HfO₂ to HfO₂, which should shift nothing, yet its vacuum step lies 0.26 ± 0.05 V from that of the stack with no layer, for an unknown cause. So the zero of these shifts is unsure by about that much, and those from the blank were mostly more negative than the measured ones. This layer's mean shift is negative from the blank and positive from the stack with no layer, so the calculation doesn't show which way it moves a threshold.", "threshold_shift_of_all_cells_V": {"mean": -0.222, "standard_error": 0.069, "cells": 128, "mean_from_the_stack_with_no_layer": 0.042}, "r2SCAN": {"vacuum_step_hafnia_less_silica_eV": -1.562, "slab_gap_eV": 4.475, "highest_filled_state_shares": {"O": 0.93, "Si": 0.0, "Hf": 0.02, "Be": 0.05, "Ca": 0.0}, "lowest_empty_state_shares": {"O": 0.38, "Si": 0.0, "Hf": 0.61, "Be": 0.0, "Ca": 0.0}, "threshold_shift_V": -0.215, "largest_force_left_eV_per_angstrom": 0.039, "dopants": {"Be": {"effective_coordination_number": 3.03, "oxygen_bond_angstrom": 1.572, "share_of_its_oxygens_on_Si": 0.44, "share_of_its_oxygens_on_Hf": 0.81}, "Ca": {"effective_coordination_number": 5.13, "oxygen_bond_angstrom": 2.383, "share_of_its_oxygens_on_Si": 0.42, "share_of_its_oxygens_on_Hf": 0.83}}, "Si_O_Si_bridges": 39, "oxygens_on_one_Si": 18, "O_O_bonds": 0}, "structure_from_the_learned_potentials": {"cell_angstrom": [10.5, 10.5, 28.0], "elements": "O O Si O Si Si Si O O O O Si O O O O O O O Si O Si O Si O Si Si O O Si O Si O O O O O Si O O Si O Si Si O O Si O O O O Si Si O O O Si O Si O O O O O O O O Si O Si Si O O O O O Hf O O Hf Hf Hf O O Hf O O O O O Hf O O Hf Hf Hf Hf O O O O O Hf O Hf O O O Hf O O O O O O O Hf Hf Hf Hf Hf O Hf Hf O O O O O O Hf O O Hf O O O Hf O O Hf O O O Be O Be Be O O Ca Be O O Ca O O Be O Be", "tags": "1010111001001001011010101001001001000011101110100000010011100111011000101121211111112112222112121211112112212112222211111121211111112111122111111111111111111111", "positions_angstrom": [[3.587, 1.441, 10.004], [4.858, 1.587, 7.569], [5.107, 7.002, 9.403], [4.294, 5.002, 6.647], [3.366, 5.24, 11.399], [3.646, 2.144, 11.465], [3.064, 7.87, 16.74], [9.667, 4.363, 6.052], [8.791, 8.791, 8.195], [4.095, 3.76, 11.168], [9.619, 6.216, 7.715], [8.195, 3.984, 6.673], [4.319, 6.23, 10.576], [8.882, 0.385, 5.1], [7.023, 5.058, 6.316], [0.408, 4.077, 12.961], [2.601, 3.229, 5.836], [2.309, 1.839, 12.358], [8.407, 2.38, 10.736], [2.325, 1.642, 5.937], [6.212, 6.764, 13.587], [7.65, 1.052, 5.946], [3.672, 10.414, 13.784], [9.894, 7.629, 8.452], [5.376, 9.186, 12.163], [5.708, 5.776, 6.904], [1.197, 8.036, 6.176], [0.138, 6.559, 12.3], [0.794, 8.129, 7.773], [0.125, 5.529, 6.621], [6.137, 8.099, 10.008], [8.999, 10.402, 8.201], [2.305, 1.253, 7.54], [6.046, 4.044, 12.942], [0.942, 1.291, 5.194], [7.701, 0.554, 7.498], [5.988, 5.991, 8.492], [3.509, 1.893, 8.446], [7.17, 10.488, 10.759], [7.967, 8.402, 12.104], [4.668, 6.44, 13.926], [0.524, 9.231, 5.323], [6.692, 9.002, 11.252], [4.755, 9.257, 13.649], [3.618, 5.632, 12.935], [8.339, 3.732, 8.269], [5.313, 2.749, 13.629], [3.242, 3.494, 8.456], [4.696, 9.592, 7.012], [5.389, 7.23, 6.243], [7.774, 2.646, 5.894], [4.857, 0.524, 6.311], [4.173, 8.086, 6.92], [9.685, 4.62, 10.567], [3.883, 7.493, 8.414], [3.593, 0.827, 5.328], [8.353, 3.833, 9.941], [3.927, 7.896, 14.031], [0.335, 5.07, 11.657], [1.544, 5.079, 7.281], [6.196, 0.616, 5.413], [9.455, 0.235, 12.146], [4.965, 1.771, 12.337], [10.189, 7.773, 10.047], [0.556, 6.672, 5.555], [9.492, 0.347, 9.647], [1.829, 5.092, 10.965], [10.387, 0.167, 5.68], [2.803, 8.039, 6.06], [2.924, 4.26, 7.051], [8.582, 0.791, 10.892], [10.269, 0.291, 7.291], [4.805, 2.627, 19.655], [8.274, 0.8, 20.112], [5.891, 4.382, 21.076], [7.3, 9.454, 18.48], [1.616, 6.128, 22.053], [4.811, 6.142, 19.614], [6.508, 2.197, 14.548], [1.247, 6.112, 18.345], [1.008, 2.437, 14.046], [6.145, 9.523, 16.763], [6.972, 4.44, 10.466], [8.322, 7.907, 20.104], [9.301, 0.88, 21.83], [7.407, 2.494, 18.471], [2.774, 7.989, 18.363], [5.89, 0.881, 21.083], [8.087, 2.629, 22.177], [2.946, 7.88, 22.014], [6.779, 6.134, 20.458], [6.055, 9.374, 14.651], [0.332, 4.391, 18.851], [1.616, 9.625, 22.056], [3.895, 7.886, 20.202], [6.78, 2.631, 20.458], [1.299, 2.644, 18.255], [8.085, 6.124, 22.173], [7.544, 6.152, 18.495], [0.285, 7.916, 18.794], [2.025, 9.097, 16.226], [7.89, 8.35, 16.254], [9.303, 4.38, 21.818], [9.863, 9.749, 17.242], [6.554, 2.377, 16.566], [2.942, 0.878, 22.004], [10.365, 2.622, 21.114], [4.624, 5.644, 15.302], [6.78, 9.632, 20.461], [8.29, 4.314, 20.065], [2.334, 6.137, 20.16], [8.085, 9.626, 22.183], [10.364, 6.127, 21.117], [10.364, 9.626, 21.126], [5.889, 7.882, 21.084], [0.576, 4.375, 22.89], [3.857, 4.374, 20.132], [3.824, 0.89, 20.108], [0.017, 8.71, 11.809], [8.947, 0.951, 18.2], [3.495, 4.309, 16.166], [9.861, 2.596, 17.496], [9.302, 7.88, 21.826], [8.819, 4.449, 18.005], [2.944, 4.382, 22.002], [4.608, 8.255, 16.656], [2.677, 0.881, 18.114], [2.329, 9.661, 20.177], [1.316, 0.397, 14.332], [5.258, 0.738, 16.826], [7.735, 7.975, 14.137], [4.809, 9.635, 19.584], [0.576, 0.88, 22.9], [8.804, 7.758, 18.078], [8.978, 6.436, 14.301], [4.966, 3.443, 16.985], [7.841, 3.99, 16.302], [1.615, 2.627, 22.051], [0.575, 7.874, 22.898], [7.833, 0.59, 16.504], [1.276, 9.696, 18.335], [1.764, 2.932, 15.986], [2.768, 4.351, 18.173], [2.327, 2.636, 20.144], [2.289, 0.134, 12.939], [3.929, 2.976, 14.489], [9.273, 0.565, 13.695], [1.172, 9.366, 14.805], [2.374, 6.383, 16.516], [0.352, 0.868, 18.99], [3.284, 0.904, 15.845], [10.344, 6.9, 13.812], [0.476, 8.294, 13.956], [8.864, 9.81, 14.452], [8.211, 4.126, 14.106], [9.623, 2.024, 14.143], [1.648, 9.648, 11.896], [5.908, 4.122, 11.437], [9.863, 6.116, 17.329], [8.78, 9.865, 15.985]]}, "structure_after_r2SCAN": {"cell_angstrom": [10.5, 10.5, 28.0], "elements": "O O Si O Si Si Si O O O O Si O O O O O O O Si O Si O Si O Si Si O O Si O Si O O O O O Si O O Si O Si Si O O Si O O O O Si Si O O O Si O Si O O O O O O O O Si O Si Si O O O O O Hf O O Hf Hf Hf O O Hf O O O O O Hf O O Hf Hf Hf Hf O O O O O Hf O Hf O O O Hf O O O O O O O Hf Hf Hf Hf Hf O Hf Hf O O O O O O Hf O O Hf O O O Hf O O Hf O O O Be O Be Be O O Ca Be O O Ca O O Be O Be", "tags": "1010111001001001011010101001001001000011101110100000010011100111011000101121211111112112222112121211112112212112222211111121211111112111122111111111111111111111", "positions_angstrom": [[3.442, 1.333, 9.958], [4.858, 1.587, 7.569], [5.021, 6.903, 9.412], [4.294, 5.002, 6.647], [3.109, 5.128, 11.279], [3.329, 2.011, 11.421], [2.43, 7.695, 16.683], [9.667, 4.363, 6.052], [8.791, 8.791, 8.195], [3.773, 3.619, 11.123], [9.619, 6.216, 7.715], [8.195, 3.984, 6.673], [4.176, 6.036, 10.485], [8.882, 0.385, 5.1], [7.023, 5.058, 6.316], [0.204, 3.956, 12.855], [2.601, 3.229, 5.836], [1.964, 1.677, 12.251], [8.26, 2.309, 10.714], [2.325, 1.642, 5.937], [5.83, 6.607, 13.607], [7.65, 1.052, 5.946], [3.297, 10.319, 13.757], [9.894, 7.629, 8.452], [5.114, 9.212, 12.105], [5.708, 5.776, 6.904], [1.197, 8.036, 6.176], [-0.113, 6.446, 12.296], [0.794, 8.129, 7.773], [0.125, 5.529, 6.621], [5.989, 8.009, 10.057], [8.999, 10.402, 8.201], [2.305, 1.253, 7.54], [5.696, 3.901, 12.902], [0.942, 1.291, 5.194], [7.701, 0.554, 7.498], [5.988, 5.991, 8.492], [3.509, 1.893, 8.446], [7.002, 10.427, 10.702], [7.687, 8.332, 12.128], [4.254, 6.332, 13.863], [0.524, 9.231, 5.323], [6.465, 8.984, 11.25], [4.379, 9.172, 13.542], [3.296, 5.502, 12.821], [8.339, 3.732, 8.269], [4.892, 2.643, 13.592], [3.242, 3.494, 8.456], [4.696, 9.592, 7.012], [5.389, 7.23, 6.243], [7.774, 2.646, 5.894], [4.857, 0.524, 6.311], [4.173, 8.086, 6.92], [9.421, 4.599, 10.559], [3.883, 7.493, 8.414], [3.593, 0.827, 5.328], [8.154, 3.76, 9.922], [3.541, 7.798, 13.792], [0.108, 4.997, 11.598], [1.544, 5.079, 7.281], [6.196, 0.616, 5.413], [9.194, 0.14, 12.177], [4.613, 1.635, 12.324], [10.094, 7.68, 10.046], [0.556, 6.672, 5.555], [9.412, 0.299, 9.687], [1.566, 5.058, 10.831], [10.387, 0.167, 5.68], [2.803, 8.039, 6.06], [2.924, 4.26, 7.051], [8.414, 0.725, 10.876], [10.269, 0.291, 7.291], [4.135, 2.385, 19.588], [7.583, 0.549, 20.056], [5.202, 4.138, 21.024], [6.611, 9.153, 18.435], [0.927, 5.885, 22.001], [4.137, 5.901, 19.553], [6.029, 2.036, 14.542], [0.615, 5.893, 18.269], [0.602, 2.302, 13.934], [5.56, 9.326, 16.683], [6.707, 4.248, 10.407], [7.637, 7.665, 20.064], [8.612, 0.636, 21.779], [6.805, 2.294, 18.44], [2.14, 7.766, 18.301], [5.2, 0.638, 21.031], [7.398, 2.386, 22.125], [2.256, 7.636, 21.962], [6.09, 5.891, 20.406], [5.626, 9.206, 14.607], [-0.293, 4.175, 18.823], [0.927, 9.382, 22.004], [3.217, 7.644, 20.164], [6.09, 2.387, 20.406], [0.697, 2.446, 18.186], [7.396, 5.88, 22.121], [6.898, 5.921, 18.449], [-0.355, 7.692, 18.758], [1.404, 8.934, 16.187], [7.368, 8.162, 16.208], [8.614, 4.137, 21.766], [9.259, 9.57, 17.255], [5.965, 2.188, 16.54], [2.252, 0.634, 21.952], [9.675, 2.378, 21.062], [4.061, 5.578, 15.26], [6.09, 9.388, 20.409], [7.599, 4.087, 20.03], [1.66, 5.906, 20.108], [7.395, 9.382, 22.132], [9.674, 5.884, 21.065], [9.674, 9.382, 21.074], [5.199, 7.638, 21.033], [-0.113, 4.131, 22.838], [3.177, 4.135, 20.08], [3.15, 0.652, 20.065], [-0.252, 8.61, 11.808], [8.354, 0.769, 18.185], [2.961, 4.176, 16.083], [9.276, 2.385, 17.437], [8.612, 7.636, 21.774], [8.196, 4.236, 17.991], [2.254, 4.138, 21.95], [3.956, 8.129, 16.545], [2.04, 0.663, 18.059], [1.66, 9.416, 20.135], [0.892, 0.26, 14.245], [4.68, 0.543, 16.795], [7.355, 7.828, 14.109], [4.125, 9.398, 19.549], [-0.113, 0.636, 22.848], [8.168, 7.528, 18.052], [8.594, 6.277, 14.236], [4.392, 3.287, 16.941], [7.262, 3.799, 16.285], [0.926, 2.383, 21.999], [-0.114, 7.631, 22.846], [7.233, 0.38, 16.51], [0.631, 9.49, 18.3], [1.267, 2.758, 15.887], [2.138, 4.154, 18.095], [1.664, 2.416, 20.092], [1.945, 0.024, 12.894], [3.482, 2.915, 14.396], [8.881, 0.456, 13.711], [0.653, 9.267, 14.76], [1.749, 6.21, 16.426], [-0.266, 0.669, 18.991], [2.733, 0.723, 15.828], [9.95, 6.766, 13.754], [-0.009, 8.195, 13.915], [8.419, 9.726, 14.482], [7.758, 3.999, 14.126], [9.207, 1.952, 14.091], [1.387, 9.5, 11.867], [5.628, 3.988, 11.386], [9.231, 5.892, 17.294], [8.214, 9.693, 15.993]]}, "run_times": ["melt and quench of 2 cells with the learned potential PET-MAD, 64 runs (160 atoms): 3,147 to 11,234 s each on 4 vCPUs (AMD EPYC, Intel Xeon).", "r²SCAN relaxation, 128 runs (160 atoms): 100 to 1,109 s each on 16 vCPUs (AMD EPYC, Intel Xeon).", "HSE06 single point, 4 runs (160 atoms): 388 to 697 s each on 16 vCPUs (AMD EPYC, Intel Xeon)."]}